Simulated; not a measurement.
{"formula": "Rb2Zn2AsP", "space_group": "P-6m2", "property": "point defect", "of": {"defect": "Gd on Zn's site", "site": ["Zn", "1c", "1/3", "2/3", 0]}, "method": {"name": "HSE06 supercell at one k-point, with the atoms held where r²SCAN+rVV10 left them after a search in PBEsol, and corrected for its size, with the 4f electrons of Gd held in the core, as many as Gd³⁺ has", "program": "VASP 6.6.1, with our DFT code for the band gap and the permittivities, our DFT code for the step to the valence-band top, and pydefect 0.10.1 for the correction", "known_error": "This sort of defect wasn't checked systematically, but donors' levels deeper than 0.1 eV were 0.3 eV from measured ones on average, and anion vacancies' 0.5 eV; any level at which the 4f shell of Gd gains or loses an electron is missing, and so is any charge that needs one. Any check of this hybrid's levels against measurement, here or in the notes, used r²SCAN's step from the supercell's highest filled level to the valence-band top. None was repeated with the hybrid's own step, which is used here. That step is calculated in our DFT code, and is taken to be the same in VASP."}, "notes": ["Charges from +1 to −1 were calculated, in a supercell of 54 atoms whose images lie 10.8 Å apart. There, at one mean-value k-point, away from Γ, VASP relaxed 13 defect structures with PBEsol, and then, with r²SCAN+rVV10, the best at each charge that the defect held. A relaxation stops, often at its first step in the second functional, once it is predicted to gain under 4 meV more in the first or 8 meV in the second, and that gain is counted. One that runs out of steps may have up to 50 meV left. The size correction (after Kumagai and Oba) uses a static permittivity of 6.7 to 13.0 by axis. Of two sites it is on the one that is lowest at a charge of +1, by 0.50 eV in PBEsol. Its other charges were started only there, and on another site its levels may differ.", "The 4f electrons of Gd are held in the core, so any band edge, level or trapping that they would bring is left out.", "Only the nearest neighbours are listed, so longer bonds may be left out."], "caution": "Some of these results are doubtful; see the notes after them.", "values": {"host_band_gap_eV": 1.18, "stable_charges": [1, 0], "further_charges_may_be_stable": true, "transition_levels": [{"charges": "+1/0", "above_valence_band_eV": null, "below_conduction_band_eV": null}]}, "structure": {"cell": {"a": 4.144, "c": 10.777}, "sites": [["Rb", "2g", 0, 0, 0.2472], ["Zn", "1c", "1/3", "2/3", 0], ["Zn", "1f", "2/3", "1/3", 0.5], ["As", "1d", "1/3", "2/3", 0.5], ["P", "1e", "2/3", "1/3", 0]], "relaxed_in": "r²SCAN+rVV10", "starting_structure": "a calculated one from the Open Quantum Materials Database"}, "ground_state": {"method": "r²SCAN+rVV10", "program": "our DFT code", "energy_above_hull_meV_per_atom": 7, "magnetic_order": "none"}, "notes_on_the_results": {"notes": ["VASP then ran HSE06 on three of the defect's structures and on the perfect cell, with the atoms held. Those are the states that were stable in r²SCAN or might become so, and the hybrid hasn't tested any other charge. The valence-band top is the perfect cell's highest level, moved by HSE06's own step from its k-point to the true top, and the gap of 1.2 eV is HSE06's by our DFT code. The step from the perfect cell's highest filled level to the valence-band top is 0.30 eV, by two HSE06 runs in our DFT code on r²SCAN+rVV10's structures: the perfect supercell at its one k-point, and the crystal's own cell on a k-mesh. Having only one k-point shifts that level, usually downwards through the exact exchange, and counting the step from it cancels that error.", "As the Fermi level rises through the gap, the defect's charge goes from +1 to 0. (+1/0) isn't settled: at a charge of 0, the study in r²SCAN, with self-interaction taken out, traps its electron, and the hybrid binds it less than that study does, and by under 0.6 eV if at all, on a structure from that study. It isn't known whether the defect can turn negative.", "Counting from the valence-band top, the study from r²SCAN+rVV10's energies, in the same gap, has (+1/0) at 0.76 eV. That study's energy at a charge of 0 isn't plain r²SCAN's, whose self-interaction tends to spread a carrier. The trapped electron's energy is taken from its orbital, as calculated in the same structure without that carrier. That study's figures are by VASP, with Gd's 4f electrons in the core.", "At a charge of +1, it has 3 P at 2.68 Å, where Zn had 3 P at 2.39 Å, and lies 1.0 Å off the site, and one As atom has moved 1.0 Å towards the defect's site.", "With self-interaction taken out, the study in r²SCAN traps an electron 0.42 eV from the conduction-band bottom, at a charge of 0. Methods can differ by half an eV or more on such a carrier, even on one structure.", "These further numbers aren't settled. A state at a charge of 0 isn't counted, since a carrier is bound less than in r²SCAN with its self-interaction taken out. If it is counted, then by HSE06's own states, at +1 and 0, (+1/0) lies 0.29 eV below the conduction-band bottom.", "No starting structure put a second electron into the first one's distortion, so a state with two may lie lower than any here, which would deepen its level or add one.", "The remaining notes are on the crystal's structure and ground state.", "At its size, the gap in r²SCAN+rVV10 is typically 20 to 40% too narrow, by our tests, and can be under half the real one."]}, "run_times": {"this_property": ["Our DFT code, r²SCAN single point, 2 runs (6 atoms): 12 s (324 k-points) and 13 s (108 k-points) on 4 vCPUs (Intel Xeon).", "Our DFT code, r²SCAN single point with band energies, 3 runs (6 atoms): from 11 s (192 k-points, bands at 3 k-points) to 33 s (192 k-points, bands at 87 k-points) on 4 vCPUs (Intel Xeon), summing to 56 s.", "Our DFT code, HSE06 single point with band energies (6 atoms, 147 k-points, bands at 1 k-point): 38 s on 16 vCPUs (Intel Xeon).", "Our DFT code, r²SCAN DFPT Γ-point phonons, permittivity and Born charges with their ground state (6 atoms, 192 k-points, 3,200-point k-mesh for the density and further k-points of its own for the field's response): 1.7 min on 16 vCPUs (Intel Xeon).", "pydefect, finite-size charge corrections, 15 runs: 2 to 3 s each on 4 vCPUs, summing to 35 s.", "Our DFT code, HSE06 single point of the perfect supercell for the step to the valence-band top (54 atoms, 1 k-point): 23 s on 16 vCPUs (Intel Xeon).", "Our DFT code, HSE06 single point with band edges for the step to the valence-band top (6 atoms, 147 k-points): 13 s on 16 vCPUs (Intel Xeon).", "Its runs, timed or not, include those on the perfect crystal, and the semilocal search for the defect's structures."]}}